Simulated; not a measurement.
{"formula": "RbAgPu2S4", "space_group": "Cmcm", "property": "relaxed structure and formation energy", "method": {"name": "r²SCAN+rVV10", "program": "dft", "known_error": "On compounds of Pa to Cm in our tests, with or without rVV10, it missed over 50 measured formation enthalpies by 0.07 to 0.08 eV per atom and 147 volumes by 2.2% on average."}, "notes": ["A learned potential took the relaxation's first steps, and DFT finished it. No distortion of lower symmetry was looked for, except any that an order of spins or orbitals brings, so the crystal may be unstable against one.", "The values with spin–orbit coupling rest on a further run, with no atom moved and the spins started along c. All the others leave it out. With Pa to Cm we haven't tested the coupling's effect on the formation energy against measurement, and it can differ much between functionals and between programs.", "The hull is built from a list of measured and predicted phases of these elements, in the same method. Most of those were relaxed by a learned potential and then loosely by DFT, which in a few left the potential's cell as it was.", "In our tests the cohesive energies of 22 transition metals missed by 0.4 eV per atom on average, and a compound carries its elements' errors in proportion.", "In our tests the cohesive energies of Th to Cm missed by up to 1 eV per atom.", "The density takes Pu's mass number as 244.", "A label such as S1 counts that element's sites, in the structure's order.", "The formation energy is relative to bcc Rb, fcc Ag, distorted δ-Pu (not its usual form, antiferromagnetic in r²SCAN+rVV10, unlike the real metal) and orthorhombic S₈.", "Our list of phases has no other structure of this formula, so none was compared.", "A partly filled 5f shell has several states in r²SCAN, and a calculation can end in one that is up to 0.1 eV per atom above the lowest, with another gap and another ranking of the magnetic orders.", "The moments on plutonium are the spins alone, without the orbital moment, which opposes the spin and is usually as large or larger. The real moments on plutonium, and their order, may be quite different, or they may vanish. With five 5f electrons plutonium's real moment is about 1 μB at most, and with six it is zero, so a larger spin here doesn't mean a larger real moment.", "Plutonium has no stable isotope, so this crystal is radioactive.", "Its two gaps alone don't show whether spin–orbit coupling has inverted the bands.", "r²SCAN+rVV10 can choose the wrong magnetic order, or give one to a crystal that really has none."], "caution": "Some of these results are doubtful; see the notes after them.", "values": {"formation_energy_eV_per_atom": -1.679, "energy_above_hull_meV_per_atom": 14, "cohesive_energy_eV_per_atom": 4.64, "band_gap_eV": 0.1, "gap_is_direct": false, "least_direct_gap_eV": 0.14, "density_g_per_cm3": 6.63, "volume_Å3_per_atom": 25.35, "magnetic_order": "ferromagnetic", "kind_of_order_is_decided_in_this_method": false, "net_moment_μB_per_formula_unit": 10.0, "formation_energy_with_spin_orbit_eV_per_atom": -1.655, "band_gap_with_spin_orbit_eV": 0.05, "dimensions_of_bonding": 3, "is_polar": false, "nearest_neighbours_Å": {"Ag–S": 2.5, "Pu–S": 2.79, "Rb–S": 3.2}, "neighbours": {"Rb": "8 S (2 at 3.20, 4 at 3.41 and 2 at 3.89 Å) and 3 Ag (2 at 3.72 and 1 at 3.86 Å) [1 more S at 4.52 Å]", "Ag": "4 S at 2.50 Å and 4 Pu at 3.39 Å [AgS₄ tetrahedron]", "Pu": "6 S at 2.79 to 2.88 Å and 2 Ag at 3.39 Å [PuS₆ octahedron, angles 79 to 95°]", "S1": "4 Pu at 2.88 Å and 2 Rb at 3.89 Å", "S2": "2 Ag at 2.50 Å (111° apart), 2 Pu at 2.83 Å and 2 Rb at 3.20 Å", "S3": "1 Ag at 2.50 Å, 3 Pu (1 at 2.79 and 2 at 2.80 Å) and 2 Rb at 3.41 Å"}, "lowest_mixture_of_other_formulas": [{"formula": "RbAgPuS3", "space_group": "Cmcm", "share_of_atoms": 0.375, "formation_energy_eV_per_atom": -1.415, "structure_is_by_analogy": true}, {"formula": "Pu2S3", "space_group": "Pnma", "share_of_atoms": 0.312, "formation_energy_eV_per_atom": -2.157, "structure_is_by_analogy": true}, {"formula": "RbPuS2", "space_group": "R-3m", "share_of_atoms": 0.25, "formation_energy_eV_per_atom": -1.953, "structure_is_by_analogy": true}, {"formula": "Ag", "share_of_atoms": 0.062}], "energy_above_that_mixture_meV_per_atom": 14}, "structure": {"cell": {"a": 4.122, "b": 13.923, "c": 14.135}, "sites": [["Rb", "4c", 0, 0.1163, 0.25], ["Ag", "4c", 0, 0.8389, 0.25], ["Pu", "8f", 0, 0.37, 0.062], ["S", "4a", 0, 0, 0], ["S", "4c", 0, 0.4408, 0.25], ["S", "8f", 0, 0.2594, 0.6023]], "relaxed_in": "r²SCAN+rVV10", "before_relaxation": {"source": "a calculated one from the Alexandria database", "space_group": "Cmcm", "cell": {"a": 4.129, "b": 13.771, "c": 14.205}, "sites": [["Rb", "4c", 0, 0.1132, 0.25], ["Ag", "4c", 0, 0.8349, 0.25], ["Pu", "8f", 0, 0.3688, 0.0617], ["S", "4a", 0, 0, 0], ["S", "4c", 0, 0.4364, 0.25], ["S", "8f", 0, 0.2597, 0.5993]]}}, "notes_on_the_results": {"notes": ["Another state ties with parallel spins, which are shown by convention.", "Through its 4 S, Ag shares edges with 4 Pu, and corners with 2 Ag (Ag–S–Ag 111°) and 2 Pu. Through its 6 S, Pu shares edges with 2 Ag and 5 Pu, and corners with 1 Ag and 3 Pu (Pu–S–Pu 139 to 180°). That count leaves out Rb.", "The magnetic order is undecided, since the lowest states are too close to rank with confidence.", "The gap depends on the order: in r²SCAN+rVV10 and on the same k-points, another state, with opposed spins and no net moment, has a gap that is 0.42 eV wider.", "The band gap is indirect, from Γ to a point near k = (0, 1, 0.17). Both edges of the gap belong to the majority spin. The least direct gap within one spin lies at Γ. r²SCAN puts the filled 5f levels of plutonium too high and the empty ones too low, so the real gap may be much wider than r²SCAN's. Here k is in the reciprocal axes of the conventional cell."]}, "run_times": {"relaxation_and_ground_state": ["The learned potential PET-OMat, first guess at the structure, which DFT may not use (16 atoms): 8 s on 4 vCPUs (Intel Xeon).", "r²SCAN+rVV10 single point, 4 runs (16 atoms, spin-polarised): from 3.1 min (24 k-points) to 4.9 min (40 k-points, light settings) on 4 vCPUs (Intel Xeon), summing to 16 min.", "r²SCAN+rVV10 single point, 14 runs (spin-polarised): from 40 s (16 atoms, 48 k-points, light settings) to 2.6 min (32 atoms, 24 k-points, light settings) on 16 vCPUs (Intel Xeon), summing to 20 min.", "r²SCAN+rVV10 relaxation (16 atoms, 96 k-points, spin-polarised, 6 steps): 6.7 min on 16 vCPUs (Intel Xeon).", "r²SCAN+rVV10 single point with band energies, 3 runs (16 atoms, spin-polarised): from 67 s (40 k-points, bands at 15 k-points) to 3.2 min (96 k-points, bands at 84 k-points) on 16 vCPUs (Intel Xeon), summing to 6.6 min.", "r²SCAN+rVV10+SOC single point with band energies, 2 runs (16 atoms, 40 k-points): 7.1 min (bands at 15 k-points) and 18 min (with a search for the band edges over many further k-points) on 16 vCPUs (Intel Xeon).", "Together these used 17 vCPU-hours."]}}